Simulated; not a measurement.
{"step": "cyclo[CH(O)CH2CH2CHCHCH2CH2CH]* → cod* + O*", "abbreviations": {"cod": "1,5-cyclooctadiene, C8H12"}, "face": "Ir(100)", "about": "Part of a network of reactions for the thermal atomic layer deposition of Ir on itself. The slab was cut from the crystal at rev-vdW-DF2's lattice (a = 3.859 Å), and is 7.7 Å thick, with its lowest 60% of atoms held. In rev-vdW-DF2 its surface energy is 22% above that of the lowest face that was tried, (111). In rev-vdW-DF2's tests of this slab with Cl, CO and an adatom, a finer k-mesh than the energies' moved an energy of adsorption by up to 0.009 eV (0.5%), a wider cell (where the site was the same) by 0.02 eV (0.9%), and more held layers by 0.06 eV (3.3%), where the percentages are of those energies' mean size. This face is as it was cut. A real clean Ir(100) takes on a denser, nearly hexagonal top layer, which many adsorbates undo, and which wasn't calculated.", "method": "Plane-wave PAW DFT in our DFT code. rev-vdW-DF2 made the structures and vibrations, from starts that learned potentials proposed, and r²SCAN+rVV10, optB88-vdW and RPBE are single points on those structures. optB88-vdW is close kin to rev-vdW-DF2, so their agreement shows little, and RPBE has no dispersion, so it binds large fragments too weakly. A star marks what is adsorbed. Each fragment is alone in its cell on a clean face, where a film that grows is crowded and rough. Energies are electronic, with no zero-point energy unless they say so. The slab is Ir80, with its lowest 48 atoms held, in a cell of 1.19 nm² by 25 Å, with a dipole correction. Its k-mesh is 2×2 shifted for structures and 3×3 shifted for energies, which are extrapolated from a Gaussian smearing of 0.2 eV. Each energy had a search for lower electronic states. rev-vdW-DF2's also tested for a magnet, and the other methods have spin only where it found one. Wavenumbers are with the slab held still, so by the reduced mass the stretch of a bond to one of its atoms is too low, by up to about half where that atom is much the lighter. Reactants and products are each at their lowest found, and apart, from runs that aren't among those timed here. Atoms count as bonded within 1.22 times the sum of their covalent radii plus 0.1 Å, and hollows of different stacking aren't told apart.", "search": "The learned potential PET-MAD began 18 scans and 40 guesses with the bonds half made, and refined the lowest, which it also tried at 24 other places. Another learned potential climbed from 32 copies of the lowest tops. DFT tried 3 of the lowest paths, and a lower one may exist. Moves between sites and conformers are taken to be faster than the step. One calculator jumped between all these structures, which is the likely cause of any warning on its trajectory's energy.", "known_errors": ["Against 15 barriers of small molecules on Ru, Rh, Ir and NiAl, derived from measurements (three are those of functionals that match molecular beams, one of them RPBE), the mean absolute error was 0.41 eV (46% of the mean size) in rev-vdW-DF2, 0.50 (55%) in r²SCAN+rVV10, 0.35 (39%) in optB88-vdW and 0.16 (18%) in RPBE. On average rev-vdW-DF2 put the 7 from the gas 0.56 eV (77%) too low, the 5 splittings on the surface 0.29 eV (31%) too low and the 3 recombinations 0.28 eV (22%) too high. In rev-vdW-DF2, 29 differences between them of over 0.2 eV (0.87 on average) were 58% off, and 86% had the right sign. So rev-vdW-DF2 missed our pass mark (0.2 eV and 25%, with differences under 50% off and 85% right in sign). RPBE met it. Trends between faces are barely tested. No measured case had a halogen, a precursor or a large ligand, or was on Mo or a silicide.", "A random 162 steps were searched again on PET-MAD alone, about three times as hard and from another seed. In rev-vdW-DF2 its top was over 0.1 eV lower (about 14% of a typical barrier) in 24, and that much higher in 11. Only 10 of the lower ones were converged saddles that lead to the products, and those were at most 0.5 eV lower.", "As a test of the program alone, VASP made r²SCAN+rVV10 single points on the same structures for 1099 steps of smaller fragments without spin. Its barriers differed from our DFT code's by a mean 0.004 eV (0.6% of their mean size), and by at most 0.03."], "outcome": "The top is a saddle that was converged on DFT's forces, with a negative curvature along its mode. DFT relaxations from its two sides gave the structures before and after it. Those could stop at 0.05 eV/Å, so either may be a shelf and no true minimum.", "top_above_the_reactants_eV": {"rev-vdW-DF2": 0.73, "r²SCAN+rVV10": 0.92, "optB88-vdW": 0.64, "RPBE": 0.67, "range": "0.28 eV, 38% of their mean size (0.28 eV without RPBE)"}, "reaction_energy_eV": {"rev-vdW-DF2": -0.53, "r²SCAN+rVV10": -0.4, "optB88-vdW": -0.61, "RPBE": -0.72, "range": "0.32 eV, 57% of their mean size (0.21 eV without RPBE)", "signs": "agree"}, "rates": {"about": "By transition-state theory, at kT/h over the highest in free energy of the top and the two sides, with no tunnelling, diffusion or count of equivalent paths. Where two fragments meet, a constant is per site, and is to be multiplied by both coverages. The adsorbate's atoms vibrate harmonically on a rigid slab, with imaginary modes and those under 50 cm⁻¹ raised to that, which understates the entropy of what is loosely bound.", "°C": [200, 300, 400], "forward": {"rev-vdW-DF2_zero_point_change_to_the_top_eV": -0.07, "rev-vdW-DF2_prefactor_over_the_top_at_300_°C_per_s": "1.1e+13", "log10_rate_constant_per_s": {"rev-vdW-DF2": [5.9, 7.2, 8.2], "r²SCAN+rVV10": [4.0, 5.6, 6.8], "optB88-vdW": [6.9, 8.0, 8.8], "RPBE": [6.6, 7.8, 8.6], "range": [2.9, 2.4, 2.0], "range_without_RPBE": [2.9, 2.4, 2.0]}}, "backward": {"rev-vdW-DF2_zero_point_change_to_the_top_eV": -0.06, "rev-vdW-DF2_prefactor_over_the_top_at_300_°C_per_s": "2.1e+12", "log10_rate_constant_per_s": {"rev-vdW-DF2": [-0.5, 1.8, 3.3], "r²SCAN+rVV10": [-1.1, 1.3, 2.9], "optB88-vdW": [-0.4, 1.8, 3.4], "RPBE": [-1.9, 0.6, 2.4], "range": [1.5, 1.2, 1.0], "range_without_RPBE": [0.7, 0.5, 0.5]}}}, "in_rev-vdW-DF2": {"apart": {"cyclo[CH(O)CH2CH2CHCHCH2CH2CH]*": "O to 2 Ir; C to 1 Ir (×2); C to 2 Ir; H to 1 Ir", "cod*": "C to 1 Ir (×4)", "O*": "O to 2 Ir"}, "along_the_path": {"before": {"eV_against_the_top_on_the_structures_mesh": -0.68, "parting_O1–C2_Å": 1.45, "bonded": "O to 2 Ir; C to 1 Ir (×3); H to 1 Ir"}, "top": {"eV_against_the_top_on_the_structures_mesh": 0.0, "parting_O1–C2_Å": 2.08, "bonded": "O to 2 Ir; C to 1 Ir (×3)"}, "after": {"eV_against_the_top_on_the_structures_mesh": -0.84, "parting_O1–C2_Å": 3.15, "bonded": "O to 2 Ir; C to 1 Ir (×4); H to 1 Ir"}}, "at_the_top": {"bonds_to_the_slab_Å": {"O1–Ir(s)": [1.99, 2.0], "C4–Ir(s)": [2.19], "C12–Ir(s)": [2.19], "C14–Ir(s)": [2.09]}, "own_bonds_Å": {"C2–C4": 1.45, "C4–C6": 1.54, "C6–C9": 1.53, "C9–C12": 1.52, "C12–C14": 1.51, "C14–H15": 1.17, "C14–C16": 1.53, "C2–C19": 1.49, "C16–C19": 1.55}, "bader_charge_e": -0.68, "bader_charges_e": {"O1": -0.78, "C2": 0.09, "C4": -0.12, "C6": 0.03, "C9": 0.06, "C12": -0.09, "C14": -0.14, "C16": 0.05, "C19": 0.05}, "work_function_eV": {"clean": 5.81, "with_it": 4.42}, "d_band_centre_of_the_bonded_atoms_when_clean_eV": -2.02, "largest_move_of_a_slab_atom_Å": 0.11, "wavenumbers_cm-1": "318i 80 120 148 201 206 235 252 290 303 330 358 400 429 457 506 558 612 659 718 738 793 804 824 866 922 964 966 974 993 1031 1081 1117 1126 1152 1173 1180 1194 1220 1242 1257 1280 1304 1326 1338 1354 1364 1382 1402 1413 1429 2092 2492 2868 2875 2880 2884 2891 2895 2945 2956 2984 3058", "structure_Å": "O1 0.00 0.00 1.48; C2 -0.54 -1.53 2.78; H3 -1.25 -0.73 3.04; C4 -1.16 -2.71 2.23; H5 -2.26 -2.59 2.33; C6 -0.81 -4.11 2.76; H7 -1.41 -4.25 3.69; H8 -1.29 -4.86 2.06; C9 0.60 -4.63 3.07; H10 0.49 -5.71 3.25; H11 0.94 -4.21 4.03; C12 1.74 -4.44 2.07; H13 2.58 -5.08 2.39; C14 2.19 -3.01 1.89; H15 3.36 -3.08 1.77; C16 2.07 -1.95 2.99; H17 2.53 -1.04 2.58; H18 2.71 -2.27 3.83; C19 0.70 -1.54 3.60; H20 0.84 -0.54 4.03; H21 0.47 -2.21 4.45; Ir(s) -1.42 0.14 0.09; Ir(s) 1.43 0.14 0.10; Ir(s) -1.34 -2.62 0.06; Ir(s) 1.41 -5.28 0.08; Ir(s) 1.39 -2.61 0.01"}}, "run_times": ["a search for a fragment's poses with the learned potential PET-MAD (101 atoms): 794 s on 16 vCPUs (AMD EPYC).", "a search for a step's saddles with the learned potential PET-MAD (101 atoms): 1,061 s on 16 vCPUs (AMD EPYC).", "rev-vdW-DF2 search for a saddle and its ends in our DFT code, with the learned potential PET-MAD choosing the steps (101 atoms): 3,265 s on 16 vCPUs (Intel Xeon).", "rev-vdW-DF2 relaxation of a slab in our DFT code (80 atoms): 58 s on 16 vCPUs (Intel Xeon).", "rev-vdW-DF2 single point on a slab in our DFT code, with a search for lower electronic states, 3 runs (80 to 101 atoms): 29 to 641 s each on 16 vCPUs (AMD EPYC).", "r²SCAN+rVV10 single point on a slab in our DFT code, with a search for lower electronic states, 2 runs (80 to 101 atoms): 193 to 249 s each on 16 vCPUs (AMD EPYC).", "optB88-vdW single point on a slab in our DFT code, with a search for lower electronic states, 2 runs (80 to 101 atoms): 49 to 108 s each on 16 vCPUs (AMD EPYC, Intel Xeon).", "RPBE single point on a slab in our DFT code, with a search for lower electronic states, 2 runs (80 to 101 atoms): 56 to 146 s each on 16 vCPUs (AMD EPYC, Intel Xeon).", "searches for saddles and their ends with a learned potential, and not DFT (101 atoms): 22 s on one shared H100.", "rev-vdW-DF2 force constants of an adsorbate by finite differences in our DFT code, 4 runs (101 atoms): 597 to 1,204 s each on 16 vCPUs (AMD EPYC, Intel Xeon)."]}